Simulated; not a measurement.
{"material": "amorphous SiO₂/largely crystalline HfO₂ with an oxide layer of 50% Sr and 50% Zr", "family": "dipole layers between amorphous silica and largely crystalline hafnia", "design": {"dopant": "Zr", "codopant": "Sr", "share": 50}, "added_cations_1e14_per_cm2": {"Sr": 3.63, "Zr": 3.63}, "method": "Learned potentials made this structure. NEP89 quenched the two films, and PET-MAD relaxed them, and then, with every mass set to 25 u, melted the middle of the stack at 5000 K, held it at 3200 K for 4.5 ps, cooled it to 1400 K in 9 ps and then to 100 K, and relaxed it. r²SCAN at 500 eV (PAW, Γ point, dipole correction) then relaxed it for up to 12 steps, towards 0.12 eV/Å. Atoms tagged 0 stayed where the potentials put them, and those tagged 2 moved as one body. The undoped stacks' and crystalline oxides' values were calculated beforehand in the DFT code, with the same PAW files. A threshold shift is the vacuum step of a blank, which is the same stack with a layer of HfO₂, less this stack's.", "check_against_measurements": "This method missed its check: for six elements, differences between mean shifts were 0.32 V off, where 0.25 was allowed and predicting no change gives 0.44. That supports a large change's direction, and not its size. The other quantities are unchecked. Measured with Sr alone, in other stacks: the most negative of five caps of unknown dose (Kirsch et al., Applied Physics Letters, 2008), whose shifts were 0.25 to 0.6 V in size (Sivasubramani et al., VLSI Symposium 2007). No measured shift was compared for Zr.", "limits": "There is no silicon channel, gate metal or fixed charge, and the layer was put at the interface by hand. The potentials have no explicit long-range electrostatics. PET-MAD's energies favour large dipoles more than r²SCAN's do, so it probably exaggerates differences between layers. The slab's free faces can set its gap. The melt's height is fixed by an assumed volume for each oxide, which the added thickness mostly repeats.", "note": "This is one small glass. Its step scatters from glass to glass by 0.6 to 1.2 V, depending on the layer, so only the mean of many is a prediction. A state's shares are as the DFT code divides it among the atoms, and another division would give other shares.", "zero_of_the_shifts": "The blank only adds HfO₂ to HfO₂, which should shift nothing, yet its vacuum step lies 0.26 ± 0.05 V from that of the stack with no layer, for an unknown cause. So the zero of these shifts is unsure by about that much, and those from the blank were mostly more negative than the measured ones.", "threshold_shift_of_all_cells_V": {"mean": -0.602, "standard_error": 0.078, "cells": 128, "mean_from_the_stack_with_no_layer": -0.338}, "r2SCAN": {"vacuum_step_hafnia_less_silica_eV": -0.483, "slab_gap_eV": 4.327, "highest_filled_state_shares": {"Si": 0.0, "O": 0.95, "Hf": 0.03, "Zr": 0.01, "Sr": 0.0}, "lowest_empty_state_shares": {"Si": 0.0, "O": 0.4, "Hf": 0.55, "Zr": 0.05, "Sr": 0.0}, "threshold_shift_V": -0.913, "largest_force_left_eV_per_angstrom": 0.119, "dopants": {"Sr": {"effective_coordination_number": 5.02, "oxygen_bond_angstrom": 2.525, "share_of_its_oxygens_on_Si": 0.73, "share_of_its_oxygens_on_Hf": 0.36}, "Zr": {"effective_coordination_number": 5.34, "oxygen_bond_angstrom": 2.103, "share_of_its_oxygens_on_Si": 0.05, "share_of_its_oxygens_on_Hf": 0.95}}, "Si_O_Si_bridges": 43, "oxygens_on_one_Si": 10, "O_O_bonds": 0}, "structure_from_the_learned_potentials": {"cell_angstrom": [10.5, 10.5, 29.0], "elements": "Si O O Si O O O O O O O O O O Si O O O O Si O Si O Si O O O Si O O Si O Si Si O O O O O Si O O Si Si Si Si Si O O O O O O Si Si O O O Si Si Si Si O O O O O O Si Si O O O O Hf O O Hf Hf O O Hf O O O O O Hf Hf O O Hf Hf O O Hf O O O O O Hf O O O Hf Hf Hf O O Hf O O O Hf O O O O O O O O Hf O Hf Hf Hf Hf O O O O O O O O Hf Hf Hf Hf O O O O O O Zr Sr O O O O O O Sr Zr O Zr O Sr O Zr Sr", "tags": "10011111001101001000000010101101100110010001010000011001001111001111100122122122222111111222112121112121222112121222112211221121211122121222111111111111111111111111", "positions_angstrom": [[5.582, 5.259, 9.879], [6.033, 1.217, 6.265], [3.886, 8.082, 8.581], [4.755, 2.93, 11.82], [1.05, 1.555, 12.09], [0.806, 3.416, 10.433], [10.388, 0.942, 9.569], [7.177, 5.316, 10.365], [4.447, 2.524, 7.991], [1.002, 2.716, 5.228], [5.227, 1.481, 11.49], [7.859, 3.116, 11.878], [8.086, 0.843, 7.951], [1.481, 7.888, 9.712], [3.244, 1.565, 8.521], [6.092, 9.52, 7.797], [3.256, 3.101, 12.46], [9.304, 9.105, 8.0], [6.905, 5.936, 5.993], [1.547, 9.244, 5.832], [5.449, 5.414, 8.244], [9.769, 4.477, 8.461], [0.288, 3.91, 7.36], [2.596, 6.413, 5.955], [7.287, 1.579, 13.873], [10.462, 9.365, 5.553], [8.356, 9.905, 10.293], [6.982, 0.121, 6.967], [3.59, 8.107, 17.97], [4.908, 3.945, 10.509], [2.14, 1.703, 5.843], [1.7, 5.85, 11.438], [5.602, 7.907, 14.509], [4.805, 9.402, 8.768], [7.857, 9.764, 5.899], [8.857, 3.553, 9.436], [3.105, 8.064, 11.773], [8.753, 5.523, 7.77], [1.642, 5.239, 5.357], [1.945, 2.426, 13.198], [5.622, 3.816, 6.092], [9.032, 7.354, 5.936], [8.516, 5.862, 6.206], [7.199, 3.092, 13.41], [4.952, 2.414, 6.441], [0.988, 1.794, 10.487], [9.152, 8.893, 6.364], [4.192, 6.049, 5.935], [2.104, 0.169, 5.291], [2.278, 7.878, 5.25], [9.487, 4.816, 5.345], [2.522, 1.642, 9.948], [0.286, 8.039, 11.946], [5.515, 5.344, 6.608], [2.284, 7.912, 8.332], [5.209, 9.15, 10.384], [2.138, 6.531, 7.51], [2.01, 1.713, 7.479], [9.066, 0.035, 9.023], [1.629, 7.527, 11.335], [0.532, 4.941, 10.835], [8.308, 4.225, 10.839], [3.814, 0.082, 8.359], [1.738, 9.137, 7.435], [0.12, 5.553, 9.365], [7.881, 4.123, 14.436], [4.919, 6.538, 10.591], [2.363, 1.378, 14.343], [4.668, 7.908, 11.389], [0.465, 4.179, 5.77], [3.65, 2.209, 5.493], [5.55, 7.94, 12.758], [7.294, 10.089, 23.706], [2.046, 3.078, 23.723], [7.618, 8.368, 19.581], [2.046, 10.083, 23.711], [4.49, 6.575, 23.772], [2.293, 8.259, 19.709], [5.919, 3.078, 22.232], [9.734, 3.082, 23.769], [7.294, 3.086, 23.699], [0.674, 10.084, 22.239], [9.735, 6.585, 23.763], [3.801, 5.037, 18.094], [1.066, 8.207, 18.062], [9.03, 1.153, 17.987], [10.396, 2.932, 16.335], [2.379, 1.148, 16.31], [7.607, 4.73, 19.582], [2.046, 6.585, 23.722], [4.49, 3.073, 23.767], [0.676, 3.084, 22.248], [2.274, 4.879, 19.623], [8.722, 2.962, 19.947], [10.059, 4.833, 21.954], [4.849, 10.111, 18.235], [2.082, 8.331, 21.759], [3.437, 10.097, 19.679], [2.669, 3.345, 16.215], [6.288, 1.073, 17.964], [7.33, 8.332, 21.754], [4.957, 6.679, 18.626], [10.057, 8.334, 21.948], [0.928, 9.995, 20.068], [2.085, 4.836, 21.766], [8.588, 8.333, 23.336], [3.338, 1.326, 23.344], [7.574, 1.236, 19.592], [6.246, 6.638, 20.177], [7.332, 4.841, 21.75], [2.445, 1.497, 19.701], [4.489, 10.076, 23.77], [0.783, 4.797, 18.101], [9.735, 10.083, 23.762], [8.585, 1.333, 23.333], [7.329, 1.334, 21.748], [1.156, 9.963, 16.287], [8.723, 6.492, 19.475], [10.058, 1.336, 21.949], [4.802, 1.326, 21.948], [3.459, 3.214, 19.844], [5.789, 3.646, 16.291], [4.808, 4.829, 21.957], [3.338, 8.325, 23.345], [6.156, 3.164, 19.791], [2.483, 8.321, 16.255], [8.586, 4.833, 23.336], [7.472, 5.071, 16.134], [5.92, 10.079, 22.237], [0.953, 6.592, 20.074], [0.944, 3.076, 20.073], [1.156, 1.354, 18.127], [2.082, 1.338, 21.76], [4.806, 8.327, 21.954], [9.299, 6.032, 16.314], [7.296, 6.584, 23.715], [8.746, 10.06, 19.888], [0.676, 6.584, 22.245], [5.925, 6.579, 22.242], [3.341, 4.826, 23.35], [10.105, 2.954, 18.344], [6.185, 10.102, 20.1], [6.244, 6.479, 15.112], [8.477, 4.13, 17.806], [4.025, 7.765, 14.977], [9.008, 8.516, 17.929], [5.654, 3.636, 13.069], [10.14, 6.664, 17.993], [4.203, 4.857, 14.789], [3.494, 6.607, 20.054], [9.536, 5.086, 11.533], [6.456, 9.223, 14.782], [3.768, 10.147, 16.44], [3.756, 1.558, 17.995], [1.226, 3.752, 13.833], [7.551, 0.532, 15.925], [1.034, 4.398, 15.779], [1.709, 6.466, 15.977], [4.923, 3.273, 18.057], [6.128, 8.414, 18.166], [9.188, 7.616, 10.251], [6.394, 5.395, 18.001], [10.321, 10.04, 18.357], [6.759, 10.413, 12.203]]}, "structure_after_r2SCAN": {"cell_angstrom": [10.5, 10.5, 29.0], "elements": "Si O O Si O O O O O O O O O O Si O O O O Si O Si O Si O O O Si O O Si O Si Si O O O O O Si O O Si Si Si Si Si O O O O O O Si Si O O O Si Si Si Si O O O O O O Si Si O O O O Hf O O Hf Hf O O Hf O O O O O Hf Hf O O Hf Hf O O Hf O O O O O Hf O O O Hf Hf Hf O O Hf O O O Hf O O O O O O O O Hf O Hf Hf Hf Hf O O O O O O O O Hf Hf Hf Hf O O O O O O Zr Sr O O O O O O Sr Zr O Zr O Sr O Zr Sr", "tags": "10011111001101001000000010101101100110010001010000011001001111001111100122122122222111111222112121112121222112121222112211221121211122121222111111111111111111111111", "positions_angstrom": [[5.561, 5.22, 9.861], [6.033, 1.217, 6.265], [3.886, 8.082, 8.581], [4.651, 2.867, 11.682], [0.89, 1.504, 11.943], [0.813, 3.404, 10.293], [10.375, 0.918, 9.443], [7.15, 5.272, 10.352], [4.447, 2.524, 7.991], [1.002, 2.716, 5.228], [5.095, 1.413, 11.325], [7.741, 2.981, 11.712], [8.086, 0.843, 7.951], [1.47, 7.875, 9.702], [3.244, 1.565, 8.521], [6.092, 9.52, 7.797], [3.138, 3.088, 12.253], [9.304, 9.105, 8.0], [6.905, 5.936, 5.993], [1.547, 9.244, 5.832], [5.449, 5.414, 8.244], [9.769, 4.477, 8.461], [0.288, 3.91, 7.36], [2.596, 6.413, 5.955], [7.169, 1.521, 13.746], [10.462, 9.365, 5.553], [8.362, 9.883, 10.283], [6.982, 0.121, 6.967], [3.537, 8.082, 17.612], [4.853, 3.896, 10.397], [2.14, 1.703, 5.843], [1.673, 5.818, 11.425], [5.606, 7.877, 14.361], [4.805, 9.402, 8.768], [7.857, 9.764, 5.899], [8.836, 3.519, 9.374], [3.089, 8.032, 11.733], [8.753, 5.523, 7.77], [1.642, 5.239, 5.357], [1.829, 2.405, 12.978], [5.622, 3.816, 6.092], [9.032, 7.354, 5.936], [8.516, 5.862, 6.206], [7.086, 3.016, 13.247], [4.952, 2.414, 6.441], [0.938, 1.775, 10.363], [9.152, 8.893, 6.364], [4.192, 6.049, 5.935], [2.104, 0.169, 5.291], [2.278, 7.878, 5.25], [9.487, 4.816, 5.345], [2.494, 1.597, 9.925], [0.268, 7.997, 11.936], [5.515, 5.344, 6.608], [2.284, 7.912, 8.332], [5.209, 9.116, 10.357], [2.138, 6.531, 7.51], [2.01, 1.713, 7.479], [9.052, 0.009, 8.999], [1.608, 7.488, 11.314], [0.507, 4.884, 10.846], [8.27, 4.147, 10.785], [3.814, 0.082, 8.359], [1.738, 9.137, 7.435], [0.067, 5.561, 9.399], [7.849, 4.088, 14.16], [4.87, 6.484, 10.562], [2.307, 1.332, 14.058], [4.643, 7.87, 11.327], [0.465, 4.179, 5.77], [3.65, 2.209, 5.493], [5.589, 7.906, 12.637], [7.254, 10.066, 23.334], [2.006, 3.055, 23.352], [7.56, 8.357, 19.216], [2.007, 10.06, 23.34], [4.45, 6.552, 23.401], [2.262, 8.24, 19.343], [5.879, 3.055, 21.86], [9.694, 3.059, 23.398], [7.254, 3.062, 23.328], [0.634, 10.06, 21.868], [9.696, 6.562, 23.392], [3.756, 5.012, 17.7], [1.027, 8.172, 17.692], [9.011, 1.146, 17.69], [10.316, 2.892, 16.01], [2.287, 1.157, 16.01], [7.558, 4.705, 19.256], [2.006, 6.562, 23.35], [4.45, 3.05, 23.396], [0.636, 3.062, 21.877], [2.247, 4.859, 19.249], [8.694, 2.951, 19.621], [10.019, 4.81, 21.582], [4.809, 10.087, 17.84], [2.042, 8.308, 21.388], [3.402, 10.078, 19.293], [2.535, 3.348, 15.857], [6.27, 1.031, 17.588], [7.291, 8.31, 21.383], [4.906, 6.648, 18.255], [10.017, 8.311, 21.576], [0.896, 9.952, 19.707], [2.046, 4.812, 21.395], [8.549, 8.31, 22.965], [3.298, 1.303, 22.973], [7.536, 1.217, 19.242], [6.194, 6.615, 19.805], [7.292, 4.818, 21.379], [2.435, 1.486, 19.352], [4.449, 10.052, 23.398], [0.749, 4.783, 17.743], [9.695, 10.06, 23.391], [8.545, 1.31, 22.962], [7.289, 1.311, 21.376], [1.028, 9.983, 15.991], [8.66, 6.477, 19.118], [10.018, 1.313, 21.578], [4.763, 1.303, 21.577], [3.443, 3.207, 19.48], [5.746, 3.615, 15.959], [4.768, 4.806, 21.585], [3.298, 8.302, 22.974], [6.133, 3.11, 19.452], [2.389, 8.322, 15.925], [8.546, 4.81, 22.965], [7.467, 5.026, 15.853], [5.88, 10.056, 21.866], [0.904, 6.574, 19.692], [0.928, 3.069, 19.715], [1.112, 1.344, 17.819], [2.042, 1.315, 21.388], [4.766, 8.304, 21.583], [9.342, 5.948, 15.974], [7.256, 6.561, 23.344], [8.704, 10.028, 19.538], [0.637, 6.561, 21.873], [5.885, 6.556, 21.871], [3.301, 4.803, 22.978], [10.076, 2.937, 18.023], [6.14, 10.078, 19.721], [6.265, 6.463, 14.924], [8.446, 4.114, 17.492], [4.034, 7.707, 14.778], [8.959, 8.497, 17.566], [5.545, 3.557, 12.928], [10.093, 6.642, 17.684], [4.101, 4.916, 14.634], [3.455, 6.578, 19.685], [9.502, 4.948, 11.536], [6.434, 9.202, 14.641], [3.646, 10.126, 16.092], [3.722, 1.547, 17.633], [1.032, 3.724, 13.499], [7.72, 0.396, 15.68], [0.885, 4.419, 15.437], [1.708, 6.434, 15.576], [4.91, 3.244, 17.722], [6.077, 8.379, 17.794], [9.126, 7.58, 10.299], [6.34, 5.325, 17.675], [10.289, 10.017, 18.012], [6.661, 10.383, 12.104]]}, "run_times": ["melt and quench of 2 cells with the learned potential PET-MAD, 64 runs (164 atoms): 3,184 to 4,962 s each on 4 vCPUs (AMD EPYC, Intel Xeon).", "r²SCAN relaxation, 128 runs (164 atoms): 120 to 1,260 s each on 16 vCPUs (AMD EPYC, Intel Xeon).", "HSE06 single point, 4 runs (164 atoms): 461 to 1,024 s each on 16 vCPUs (AMD EPYC, Intel Xeon)."]}